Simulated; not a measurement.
{"formula": "Hf2RuPdSb2", "space_group": "I-42d", "property": "Seebeck coefficient against doping and temperature", "of": {"carriers": "electrons"}, "method": {"name": "Boltzmann equation at a constant relaxation time, on r²SCAN's bands with spin–orbit coupling", "program": "The DFT code and BoltzTraP2 26.3.1", "known_error": "In our tests on 18 doped crystals with gaps under 1 eV in r²SCAN, it missed 76 measured coefficients by 24 μV/K in the median, and nine in ten by under 100."}, "notes": ["BoltzTraP2 interpolated the bands from 268 k-points that symmetry leaves distinct, and misses further points near the edges by about 1 meV.", "In an intermetallic compound of a transition metal, HSE06 can make the gap far too wide.", "Each mass is that of one parabolic band with as many electrons and the same conductivity or Seebeck coefficient. Those are of the electrons alone, and count the undoped crystal's own among them.", "The values without an axis are for grains of all orientations side by side.", "While one sign of carrier conducts, the coefficient depends on how the relaxation time changes with energy, and not on its length. The second set of values has scattering in proportion to the density of states, which in doped crystals missed measurements by more, nearly always falling short, and sometimes had the wrong sign.", "The highest power factor is sought among the dopings of 10¹⁷ to 10²¹ per cm³ that give the coefficient the carriers' own sign, and leave the Fermi level within 0.5 eV of the gap.", "Doping only moves the Fermi level in the static crystal's bands, which is crude at 10²¹ per cm³. Phonon drag and polarons are left out, and whether the crystal can be so doped or so heated isn't calculated."], "caution": "Some of these results are doubtful; see the notes after them.", "structure": {"cell": {"a": 6.305, "c": 12.571}, "sites": [["Hf", "8d", 0.244, 0.25, 0.125], ["Ru", "4a", 0, 0, 0], ["Pd", "4b", 0, 0, 0.5], ["Sb", "8d", 0.7554, 0.25, 0.125]], "relaxed_in": "r²SCAN", "starting_structure": "a calculated one from the Open Quantum Materials Database"}, "values": {"net_doping_per_cm3": [1e+18, 1e+19, 1e+20, 1e+21], "seebeck_coefficient_microvolt_per_K": {"300 K": [-522, -326, -147, -42], "600 K": [-616, -420, -229, -82], "900 K": [-251, -466, -283, -118]}, "seebeck_coefficient_with_scattering_by_density_of_states_microvolt_per_K": {"300 K": [-468, -273, -105, -15], "600 K": [-559, -363, -175, -38], "900 K": [-364, -409, -222, -62]}, "seebeck_coefficient_by_axis_microvolt_per_K": {"a": {"300 K": [-524, -328, -148, -44], "600 K": [-618, -421, -230, -84], "900 K": [-299, -468, -284, -119]}, "c": {"300 K": [-512, -317, -144, -36], "600 K": [-610, -414, -225, -77], "900 K": [-104, -454, -278, -115]}}, "conductivity_over_relaxation_time_1e18_per_ohm_m_s": {"300 K": [0.033, 0.33, 3.1, 26], "600 K": [0.03, 0.3, 2.9, 25], "900 K": [0.055, 0.28, 2.7, 23]}, "conductivity_over_relaxation_time_by_axis_1e18_per_ohm_m_s": {"a": {"300 K": [0.038, 0.38, 3.7, 31], "600 K": [0.035, 0.35, 3.5, 30], "900 K": [0.062, 0.33, 3.2, 28]}, "c": {"300 K": [0.022, 0.22, 2.0, 16], "600 K": [0.019, 0.19, 1.8, 15], "900 K": [0.04, 0.17, 1.7, 14]}}, "undoped_seebeck_coefficient_microvolt_per_K": {"600 K": 156, "900 K": 93}, "undoped_seebeck_coefficient_with_scattering_by_density_of_states_microvolt_per_K": {"600 K": -93, "900 K": -123}, "undoped_seebeck_coefficient_by_axis_microvolt_per_K": {"a": {"600 K": 70, "900 K": 32}, "c": {"600 K": 372, "900 K": 253}}, "undoped_conductivity_over_relaxation_time_1e18_per_ohm_m_s": {"600 K": 0.0014, "900 K": 0.049}, "undoped_conductivity_over_relaxation_time_by_axis_1e18_per_ohm_m_s": {"a": {"600 K": 0.0015, "900 K": 0.053}, "c": {"600 K": 0.0012, "900 K": 0.04}}, "undoped_carriers_of_each_sign_per_cm3": {"600 K": 2e+16, "900 K": 8.1e+17}, "fermi_level_above_the_conduction_band_bottom_eV": {"300 K": [-0.09, -0.03, 0.05, 0.25], "600 K": [-0.24, -0.12, 0.01, 0.23], "900 K": [-0.39, -0.24, -0.05, 0.21]}, "conductivity_mass_in_electron_masses": {"300 K": [0.86, 0.86, 0.9, 1.1], "600 K": [0.94, 0.94, 0.97, 1.1], "900 K": [1.0, 1.0, 1.0, 1.2]}, "seebeck_mass_in_electron_masses": {"300 K": [1.2, 1.2, 1.3, 1.4], "600 K": [1.3, 1.3, 1.3, 1.4], "900 K": [1.4, 1.4, 1.4, 1.5]}, "highest_power_factor_over_relaxation_time_1e10_W_per_m_K2_s": {"300 K": 6.8, "600 K": 19, "900 K": 33}, "doping_at_that_power_factor_per_cm3": {"300 K": 1e+20, "600 K": 4e+20, "900 K": 7e+20}, "seebeck_coefficient_at_that_power_factor_microvolt_per_K": {"300 K": -132, "600 K": -136, "900 K": -138}, "gap_of_these_bands_eV": 0.92}, "ground_state": {"method": "r²SCAN", "program": "dft", "energy_above_hull_meV_per_atom": 0, "magnetic_order": "none"}, "notes_on_the_results": {"notes": ["The undoped crystal's own electrons and holes change the coefficient by 10 μV/K or more up to 10¹⁹ per cm³ at 900 K, and the second set's often at heavier doping and lower temperature too. Those values hang on the gap, and on giving electrons and holes the same relaxation time. HSE06 gives these bands a gap of 1.12 eV.", "The bands have a gap of 0.92 eV, against a gap of 0.92 eV without spin–orbit coupling.", "Within 0.3 eV of their bottom, the conduction bands have minima at a point near k = (0, 0, 0.78) (2 valleys) and at the zone-boundary point k = (0, 0, 1) (one valley, in one spin–orbit branch, 0.04 eV higher). Here k is in the reciprocal axes of the conventional cell. Valleys with a barrier of under 15 meV between them count as one. Where the coupling parts the spins, a valley that is named for a point may lie beside it.", "The undoped values hang on the gap, and the coefficient above all on the assumption that electrons and holes have the same relaxation time. At 600 and 900 K the two sets disagree even in its sign, so the bands alone don't settle it. At 600 K they hold only for a perfect crystal, since a real one's defects can outnumber so few carriers. At 300 K the gap is too wide for the sums to give them.", "The remaining notes are on the crystal's structure and ground state.", "Without spin–orbit coupling, a narrow gap in r²SCAN of a compound of Sb, Te, Hg or Tl can be too wide as well as too narrow."]}, "run_times": {"this_property": ["r²SCAN+SOC single point with band energies, 4 runs (12 atoms, 75 k-points): from 20 s (bands at 20 k-points) to 72 s (bands at 152 k-points) on 16 vCPUs (AMD EPYC), summing to 3.1 min.", "BoltzTraP2, band interpolation and Boltzmann transport (12 atoms, 30 bands, 268 irreducible k-points): 17 s on 4 vCPUs (AMD EPYC).", "BoltzTraP2, band interpolation and search for valleys (12 atoms, 30 bands, 268 irreducible k-points): 12 s on 4 vCPUs (AMD EPYC).", "Together these used 51 vCPU-minutes."]}}